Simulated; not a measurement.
{"material": "amorphous As₅₀Sb₁₄Se₃₆", "nominal_atomic_percent": {"As": 50.0, "Sb": 14.0, "Se": 36.0}, "how_its_cells_were_made": "A learned potential (a NEP) cooled 6 melts of about 100 atoms (starting temperature 1200 K) at 0.7 K/ps, under 0.3 GPa, and another, PET-MAD, annealed them. VASP, in r²SCAN+rVV10 without spin, then relaxed each glass's atoms and volume at 0 K. The melts were cooled under a load, which was chosen to bring six trial glasses near their measured densities. So fast a quench leaves more disorder than a real glass has, and the composition may really crystallise or unmix.", "cells": 6, "density": {"method": "The volume that VASP's r²SCAN+rVV10 gave after the learned potential's quench.", "known_error": "It was about 4% under the measured density in 32 chalcogenide glasses and films.", "g_per_cm3": 4.83}, "thermal_conductivity": {"method": "Calculated by the harmonic theory of Allen and Feldman, in r²SCAN+rVV10 without spin, by our plane-wave PAW DFT code. That relaxed each cell's atoms again at its volume, to 0.003 eV/Å, and found its force constants by perturbation theory, at 300 eV and Γ. They were interpolated to 4×4×4 wavevectors, with the long-ranged forces of the Born charges. Those forces are left out in cells 4 and 5, where the filled and empty levels at that k-point, which may be a defect's, lie within 0.5 eV, and the levels there are smeared by 0.05 eV. A mode's diffusivity sums its couplings to the others by the heat flux, and we gave that sum's delta function a Gaussian's standard deviation of 0.39 to 0.4 meV, which is four spacings of the lower half of the modes. The modes have Bose–Einstein statistics, and the structure is frozen at every temperature. Anharmonicity, the long free paths of sound waves, any electrons' heat and a film's interfaces are left out.", "known_error": "It usually reads low, and it failed its check on changes. For about 35 chalcogenide glasses and films at room temperature, it gave a median of about 0.75 of the measured value, and 0.6 to 1.15 for eight in ten. Most bulk selenides read about 0.7, as did Ge₂Sb₂Te₅, the best-measured film, while one laboratory's films and two Te-rich glasses mostly read high. It followed the changes among bulk Ge–Ga–Se glasses, but among like tellurides it did worse than assuming none. Other temperatures are unchecked, and many such glasses soften or crystallise below 600 K.", "numerical_tests": "In tests on about ten chalcogenide cells, another k-point moved the value at 300 K by up to 4%, and the recommended 500 eV by about 1% at most. Leaving out the Born charges' forces lowered it by 2 to 6%. VASP's force constants, with our own sum, gave 7% more in one cell. Twice the atoms moved GeSe₂'s by −1 ± 3%.", "cautions": ["Some of these results are doubtful; see the notes after them."], "at_300_k_w_per_m_k": 0.145, "its_standard_error_over_the_cells": 0.002, "by_cell_at_300_k_w_per_m_k": {"1": 0.145, "2": 0.14, "3": 0.139, "4": 0.148, "5": 0.152, "6": 0.146}, "thermal_diffusivity_at_300_k_mm2_per_s": 0.105, "by_temperature_w_per_m_k": {"100 K": 0.132, "150 K": 0.139, "200 K": 0.143, "250 K": 0.144, "300 K": 0.145, "400 K": 0.146, "500 K": 0.146, "600 K": 0.147}, "notes_on_the_results": {"cautions": ["In cell 5, some interpolated modes away from Γ are imaginary, and are left out."]}}, "minimum_thermal_conductivity": {"method": "Cahill and Pohl's formula, for comparison, with the speeds of sound from Voigt's averages of VASP's r²SCAN+rVV10 elastic constants. For those a learned potential proposed how the ions follow a strain.", "known_error": "It reads high. For about 35 chalcogenides, the value at 300 K was a median 1.3 times the measured one, and 1.1 to 2.1 for eight in ten. Such cells' Young's moduli average about 14% under the measured ones, so the speeds are probably a little low.", "longitudinal_and_transverse_speeds_km_per_s": [2.28, 1.22], "at_300_k_w_per_m_k": 0.28, "at_high_temperature_w_per_m_k": 0.28}, "thermodynamics": {"method": "Our harmonic sums over the same r²SCAN+rVV10 modes of our DFT code, at constant volume.", "known_error": "They weren't checked against measurements. They leave out anharmonicity, expansion, the glass transition and the configurational entropy.", "heat_capacity_j_per_g_k": {"100 K": 0.213, "150 K": 0.253, "200 K": 0.271, "250 K": 0.281, "300 K": 0.287, "400 K": 0.293, "500 K": 0.296, "600 K": 0.297}, "vibrational_entropy_at_300_k_j_per_k_and_mole_of_atoms": 41.7, "zero_point_energy_mev_per_atom": 25.6}, "vibrations": {"method": "Our sums over the same harmonic r²SCAN+rVV10 modes and Allen–Feldman diffusivities of our DFT code, with the cells pooled. A participation ratio is 1 where all atoms share a mode's energy equally.", "known_error": "They weren't checked against measurements. In four cells of various glasses, VASP's wavenumbers agreed within about 5 cm⁻¹ (root mean square). So small a cell describes the lowest band poorly, and overstates a localised mode's participation ratio.", "columns": ["per cent of the modes", "their mean diffusivity in mm²/s", "per cent of the conductivity at 300 K", "their mean participation ratio at Γ", "per cent of the infrared intensity at Γ, by the Born charges of cells 1, 2, 3 and 6"], "by_wavenumber_per_cm": {"0 to 20": [2.6, 0.451, 11.9, 0.35, 0.2], "20 to 40": [8.5, 0.287, 24.4, 0.48, 1.5], "40 to 60": [10.8, 0.203, 21.8, 0.48, 3.2], "60 to 80": [10.8, 0.147, 15.7, 0.45, 4.9], "80 to 100": [9.5, 0.105, 9.9, 0.4, 5.7], "100 to 120": [7.8, 0.072, 5.5, 0.34, 5.8], "120 to 140": [4.9, 0.039, 1.8, 0.2, 3.9], "140 to 160": [2.8, 0.02, 0.5, 0.1, 6.8], "160 to 180": [3.3, 0.021, 0.7, 0.08, 15.0], "180 to 200": [6.2, 0.026, 1.5, 0.12, 15.8], "200 to 220": [9.3, 0.028, 2.4, 0.18, 14.6], "220 to 240": [11.1, 0.022, 2.2, 0.18, 11.3], "240 to 260": [9.3, 0.018, 1.5, 0.15, 8.4], "260 to 280": [3.1, 0.008, 0.2, 0.07, 3.0], "280 to 300": [0.1, 0.0, 0.0, 0.03, 0.0]}}, "dielectric_response": {"method": "Perturbation theory in r²SCAN+rVV10 by our DFT code, on one shifted k-point, with the ions' part from the harmonic modes at Γ. One soft mode can dominate that part in a cell, so these are medians over cells 1, 2, 3 and 6.", "known_error": "These weren't checked against measurements, and defect levels in a quenched cell's gap can inflate them. In 99 chalcogenide cells the electronic constant was a median 6% above that of a method in VASP, and the static one 9%. In cells 1, 2, 3 and 6, the program warned that the k-points may be too few for this response.", "electronic_dielectric_constant": 11.0, "static_dielectric_constant": 16.5, "mean_born_charges_e": {"As": 0.46, "Sb": 2.56, "Se": -1.64}}, "run_times": ["r²SCAN+rVV10 relaxation, perturbation theory with a field and Allen–Feldman sums in our DFT code, 4 runs (100 atoms): 939 to 1,240 s each on 16 vCPUs (AMD EPYC).", "r²SCAN+rVV10 relaxation, perturbation theory and Allen–Feldman sums in our DFT code, 2 runs (100 atoms): 849 to 889 s each on 16 vCPUs (AMD EPYC)."]}